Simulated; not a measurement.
{"formula": "Sr7Mn4O12", "space_group": "P2_1/c", "property": "effective masses", "method": {"name": "r²SCAN+U without spin–orbit coupling or phonons, as the bare bands' conductivity masses, averaged over each edge's carriers at 300 K", "program": "The DFT code and BoltzTraP2 26.3.1"}, "notes": ["A carrier's mass is the harmonic mean over directions.", "The distance to the next band is the least at one k-point, among the states within 0.1 eV of the edge.", "The moments are held in their order, which a real crystal may have lost at 300 K. Another order, even of nearly the same energy, can halve or double a heavy mass.", "Values are capped at 50 mₑ. A heavier mass is only rough, and the interpolation's noise can make it far too light.", "These masses can depend strongly on the U, and with the same U two codes differed by a quarter in one of our tests. Real carriers in such a crystal may hop as small polarons, which are left out.", "Coordinates of k are in the reciprocal axes of the conventional cell.", "The remaining notes are on the crystal's structure and ground state.", "In our tests on oxides, the gap in r²SCAN with a U missed measured ones by 0.5 eV on average, and was about as often too wide as too narrow.", "r²SCAN+U can choose the wrong magnetic order, or give one to a crystal that really has none."], "caution": "Some of these results are doubtful; see the notes after them.", "structure": {"cell": {"a": 6.957, "b": 9.649, "c": 10.038, "beta": 93.45}, "sites": [["Sr", "2a", 0, 0, 0], ["Sr", "4e", 0.1646, 0.1498, 0.2894], ["Sr", "4e", 0.3529, 0.0105, 0.6713], ["Sr", "4e", 0.5008, 0.6824, 0.4686], ["Mn", "4e", 0.07, 0.6581, 0.9344], ["Mn", "4e", 0.2631, 0.6753, 0.727], ["O", "4e", 0.0038, 0.6023, 0.738], ["O", "4e", 0.1723, 0.2293, 0.5299], ["O", "4e", 0.1792, 0.6664, 0.3295], ["O", "4e", 0.3245, 0.5772, 0.9272], ["O", "4e", 0.3362, 0.5223, 0.6239], ["O", "4e", 0.4925, 0.2429, 0.2875]], "relaxed_in": "r²SCAN+U (U = 1.7 eV on Mn)", "starting_structure": "a measured one from the Crystallography Open Database"}, "values": {"electron_mass_mₑ": 2.6, "electron_masses_by_direction_mₑ": {"at 12° from a": 1.6, "at 12° from the normal to the ab plane": 2.9, "along b": 6.4}, "electron_density_of_states_mass_mₑ": 2.4, "effective_density_of_conduction_states_at_300_K_per_cm3": 9.1e+19, "conduction_bottom_at": "zone-boundary point k = (0, 0.5, 0)", "distance_to_the_next_conduction_band_of_its_spin_eV": 0.05, "hole_mass_mₑ": 3.5, "hole_masses_by_direction_mₑ": {"along c": 1.5, "normal to the bc plane": 5.7, "along b": "over 50"}, "hole_density_of_states_mass_mₑ": 4.1, "effective_density_of_valence_states_at_300_K_per_cm3": 2.1e+20, "valence_top_at": "zone-boundary point k = (0.5, 0, 0)", "distance_to_the_next_valence_band_of_its_spin_eV": 0.29}, "ground_state": {"method": "r²SCAN+U", "program": "dft", "energy_above_hull_meV_per_atom": 31, "magnetic_order": "antiferromagnetic"}, "notes_on_the_results": {"notes": ["Holes, whose edge lies at the zone-boundary point k = (0.5, 0, 0): 1.48 mₑ along c, 5.70 normal to the bc plane and 120 along b, with a harmonic mean of 3.48. Their density-of-states mass, with all bands and valleys, is 4.13 mₑ. At the edge's own wavevector, the next band of its spin lies 0.50 eV lower. Among the states within 0.1 eV of the edge, that vertical distance falls to about 0.29 eV."], "on_the_method": {"known_error": "We have no test on magnets or on bands as narrow as its holes', whose masses depend strongly on the functional and the U, and whose real carriers often hop as small polarons."}}, "run_times": {"this_property": ["r²SCAN+U single point with band energies, 8 runs (46 atoms, 60 k-points, spin-polarised): from 2.8 min (bands at 28 k-points) to 8.2 min (bands at 188 k-points) on 16 vCPUs (AMD EPYC), summing to 48 min.", "BoltzTraP2, band interpolation and Boltzmann transport (46 atoms, 16 bands, 439 irreducible k-points): 6 s on 4 vCPUs (AMD EPYC).", "Together these used 13 vCPU-hours."]}}